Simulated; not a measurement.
{"formula": "BaMg2Ag4Zn", "space_group": "R-3m", "property": "orbital make-up of the electronic states", "method": {"name": "r²SCAN, with Löwdin's projections of the states", "program": "our DFT code", "known_error": "In our tests on 61 crystals, our DFT code and VASP agreed within 0.05 eV on a centre and 1 point on a share nine times in ten, but another choice of orbitals often changes a share by 10 to 60% of itself, and typically moves a centre by 0.1 eV, or by 0.3 for an early metal's d and 0.7 for a metal's p."}, "notes": ["Our DFT code projects the states on free atoms' orbitals, made orthogonal by Löwdin's method, and our own script averages over energy, so counts and shares are approximate.", "A shell's centre is the mean energy of the middle 80% of its filled states, over all its element's atoms, and its marks are the means around their 10% and 90% points. Its count includes its share of the bonds, so a formally empty shell has one too.", "In our tests against measurement (in arXiv:1505.05245 and arXiv:2007.11150), r²SCAN put the d states of Zn and Cd 1.6 to 3.2 eV too high.", "Energies are from the Fermi level, and states are counted down to −12 eV, or −17 for Ba 5p and Zn 3d. A shell may have gaps between its marks, so its centre is a mean and needn't be a level. Weight in a distant band can pull a mark far out, and the centre too.", "Densities of states are of both spins, and are converged to about 5%, except beside narrow peaks and in dips. Those at the Fermi level are averaged over about 0.1 eV, so beside a steep edge they take in its tail.", "The empty d shell of Ba is projected on for the shares, and not for the counts.", "The d shell of Ba is wide enough to take in part of the neighbours' states, so its weight at the Fermi level can be too high.", "These states are calculated without spin–orbit coupling, which would split Ba 5p."], "caution": "Some of these results are doubtful; see the notes after them.", "values": {"filled_shells": {"Ba 5p": {"electrons_per_atom": 6.0, "centre_eV": -14.05, "lower_mark_eV": -14.2, "upper_mark_eV": -14.0}, "Ag 4d": {"electrons_per_atom": 9.9, "centre_eV": -5.2, "lower_mark_eV": -5.9, "upper_mark_eV": -4.5}, "Zn 3d": {"electrons_per_atom": 10.0, "centre_eV": -7.69, "lower_mark_eV": -7.8, "upper_mark_eV": -7.0}}, "states_at_the_fermi_level_per_eV_per_atom": 0.42, "mean_states_per_eV_per_atom_in_ranges_from_the_fermi_level": {"−1.5 to 0 eV": 0.35, "−0.3 to 0 eV": 0.38, "0 to 0.3 eV": 0.51, "0 to 1.5 eV": 0.44}, "shares_at_the_fermi_level_percent": {"Ba 5d": 30, "Ag 4d": 4, "the rest": 66}, "states_at_the_fermi_level_per_eV_per_atom_of_its_element": {"Ba 5d": 1.01, "Ag 4d": 0.03, "Zn 3d": 0.004}}, "structure": {"cell": {"a": 4.642, "c": 29.163}, "sites": [["Ba", "3a", 0, 0, 0], ["Mg", "6c", 0, 0, 0.2302], ["Ag", "6c", 0, 0, 0.1329], ["Ag", "6c", 0, 0, 0.4116], ["Zn", "3b", 0, 0, 0.5]], "relaxed_in": "r²SCAN", "starting_structure": "a calculated one from the Alexandria database"}, "ground_state": {"method": "r²SCAN", "program": "our DFT code", "energy_above_hull_meV_per_atom": 105, "magnetic_order": "none"}, "notes_on_the_results": {"notes": ["Within 1.5 eV of the Fermi level the density of states, per eV and atom and averaged over about 0.1 eV, is highest (0.56) at +0.25 eV. Within 1.5 eV of the Fermi level it is lowest (0.28) at −1.40 eV.", "The rest of the states lies in shells that aren't named, such as most elements' outer s, or in no orbital, as between the atoms. At the Fermi level it is so large that the named shells are a poor description. Most metals' empty p shells aren't projected on, so their neighbours' counts and shares take in part of that weight."]}, "run_times": {"this_property": ["Our DFT code, r²SCAN single point with density of states, 2 runs (8 atoms, 9×9×9 k-mesh, 17×17×17 k-mesh for the density of states): 34 to 35 s each on 16 vCPUs (AMD EPYC).", "Of these, the runs added for the analysis of the shells (methods run: r²SCAN) used 9.3 vCPU-minutes.", "Of these, the runs added for the analysis of the Fermi level (methods run: r²SCAN) used 9.1 vCPU-minutes.", "A calculation may also rest on runs that weren't added for it."]}}